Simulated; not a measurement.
{"formula": "RaV2O5", "space_group": "Pmmn", "property": "band gap", "method": {"name": "HSE06, without phonons or spin–orbit coupling, but for the values that name the coupling", "program": "dft", "known_error": "In our tests on seven magnetic oxides of Ti or V, HSE06's gap was 0.9 to 2.2 eV wider than the measured one."}, "notes": ["HSE06's band edges were sought on its k-mesh, at points where the ground state's bands lie at or near their edges, and where its own levels pointed to a narrower gap. So a place that symmetry doesn't fix is usually taken from those bands, and is only rough.", "Excitations within a partly filled d shell can absorb light far below this gap.", "That is with the moments along c, and is only an estimate, since a magnet's band edges may be other states in the two methods.", "Coordinates of k are in the reciprocal axes of the conventional cell.", "The remaining notes are on the crystal's structure and ground state.", "Nearly all the compounds of Ra from which the hull is built are copies of like elements' compounds, so a missing competing phase is likelier than usual.", "r²SCAN+U can choose the wrong magnetic order, or give one to a crystal that really has none.", "A U can give moments to a compound with one d electron that really has none, as it does the metal SrVO₃, and VO₂, whose ions really pair."], "values": {"band_gap_eV": 3.37, "gap_type": "indirect", "valence_top_at": "zone-boundary point k = (0.5, 0, 0)", "conduction_bottom_at": "near k = (0.23, 0.39, 0.17)", "least_direct_gap_eV": 3.49, "least_direct_gap_at": "near k = (0.25, 0.33, 0.07)", "band_gap_with_spin_orbit_eV": 3.36, "sizes_of_the_largest_moments_within_atomic_spheres_μB": {"V": 0.71}}, "structure": {"origin_choice": 2, "cell": {"a": 3.918, "b": 10.609, "c": 5.807}, "sites": [["Ra", "2a", 0.25, 0.25, 0.1034], ["V", "4e", 0.25, 0.5942, 0.406], ["O", "2b", 0.25, 0.75, 0.5647], ["O", "4e", 0.25, 0.0742, 0.5177], ["O", "4e", 0.25, 0.6032, 0.122]], "relaxed_in": "r²SCAN+U (U = 1 eV on V)", "starting_structure": "a guess, made by putting other elements into another crystal's structure, with its cell estimated from like compounds, by learned potentials and a fit to DFT's volumes"}, "ground_state": {"method": "r²SCAN+U", "program": "dft", "energy_above_hull_meV_per_atom": 48, "band_gap_eV": 1.77, "band_gap_with_spin_orbit_eV": 1.77, "magnetic_order": "antiferromagnetic"}, "notes_on_the_results": {"notes": ["The gap with spin–orbit coupling is HSE06's, less the 0.01 eV that the coupling takes from the gap in r²SCAN+U on this structure."]}, "run_times": {"this_property": ["HSE06 single point with band energies (16 atoms, 30 k-points, bands at 8 k-points, spin-polarised): 71 s on 32 vCPUs (Intel Xeon)."]}}